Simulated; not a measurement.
{"series": "Ti adatoms on free-standing monolayers", "what_changes": "the monolayer", "about": "These values are gathered from the members' own records, and the series may have further members that aren't given here. A pair of members is compared in the methods that have both. The methods disagree on it if two put it in opposite orders, each by more than any stated margin, and it's otherwise too close to tell if one is within that margin. Signs are counted likewise. A percentage is null where the mean size is within the margin. Agreement between methods doesn't show that they're right.", "quantities": [{"quantity": "barrier for hopping, in the easiest direction, in eV", "methods_and_checks": ["Plane-wave PAW in the DFT code. Sites and paths were searched on a learned potential that was corrected to each member's first method, and were converged in every semilocal one, while any hybrid's values are single points. A barrier for hopping is the highest saddle on the lowest route that was found from the adatom's lowest site to a copy of it, less that site's energy. On flat faces, mostly of metals, r²SCAN+rVV10's barriers have a median error of 26% against 87 measurements, which misses our mark of 20%. Only 9 of them weren't on metals."], "members": [{"member": "graphene", "note": "Its own record lists a doubt.", "r²SCAN+rVV10": 0.328}, {"member": "monolayer 1T-HfS₂", "note": "Its own record lists a doubt.", "r²SCAN+rVV10": 1.045, "rev-vdW-DF2": 1.152, "PBEsol": 1.266, "HSE06": 0.918}, {"member": "monolayer 1T-ZrS₂", "note": "Its own record lists a doubt.", "r²SCAN+rVV10": 1.142, "rev-vdW-DF2": 1.139, "PBEsol": 1.217, "HSE06": 1.019}, {"member": "monolayer MoSe₂", "note": "Its own record lists a doubt.", "r²SCAN+rVV10": 0.411, "HSE06": 0.432}, {"member": "monolayer MoTe₂", "note": "Its own record lists a doubt.", "r²SCAN+rVV10": 0.381, "HSE06": 0.414}, {"member": "monolayer WSe₂", "note": "Its own record lists a doubt.", "r²SCAN+rVV10": 0.294, "HSE06": 0.208}, {"member": "monolayer h-BN", "r²SCAN+rVV10": 0.193, "rev-vdW-DF2": 0.194, "PBEsol": 0.28, "HSE06": 0.162}]}, {"quantity": "adsorption energy, in eV", "methods_and_checks": ["Plane-wave PAW in the DFT code. Sites and paths were searched on a learned potential that was corrected to each member's first method, and were converged in every semilocal one, while any hybrid's values are single points. An adsorption energy is from the clean slab and the free atom, and is negative where the atom binds. Against 26 measured adsorption energies of metal atoms, nearly all on metals, r²SCAN+rVV10's median error is 26% (0.53 eV; always guessing the measured median gives 15%), and it binds too strongly in 21. That misses our mark of 10%."], "members": [{"member": "graphene", "note": "Its own record lists a doubt.", "r²SCAN+rVV10": -1.473}, {"member": "monolayer 1T-HfS₂", "note": "Its own record lists a doubt.", "r²SCAN+rVV10": -4.149, "rev-vdW-DF2": -4.688, "PBEsol": -5.333, "HSE06+D3(BJ)": -3.995}, {"member": "monolayer 1T-PtSe₂", "note": "Its own record lists a doubt, and the adatom is only metastable on the surface. A rearranged structure has an adsorption energy of -5.61 eV in r²SCAN+rVV10.", "r²SCAN+rVV10": -3.414, "rev-vdW-DF2": -3.865, "PBEsol": -4.073, "HSE06+D3(BJ)": -3.427}, {"member": "monolayer 1T-PtS₂", "note": "Its own record lists a doubt, and the adatom is only metastable on the surface. A rearranged structure has an adsorption energy of -6.09 eV in r²SCAN+rVV10.", "r²SCAN+rVV10": -3.896, "rev-vdW-DF2": -4.749, "PBEsol": -5.109, "HSE06+D3(BJ)": -3.885}, {"member": "monolayer 1T-ZrS₂", "note": "Its own record lists a doubt.", "r²SCAN+rVV10": -4.648, "rev-vdW-DF2": -5.177, "PBEsol": -5.81, "HSE06+D3(BJ)": -4.454}, {"member": "monolayer MoSe₂", "note": "Its own record lists a doubt.", "r²SCAN+rVV10": -1.967, "HSE06+D3(BJ)": -2.03}, {"member": "monolayer MoS₂", "note": "Its own record lists a doubt, and the adatom is only metastable on the surface. A rearranged structure has an adsorption energy of -3.06 eV in r²SCAN+rVV10.", "r²SCAN+rVV10": -2.413, "rev-vdW-DF2": -2.832, "PBEsol": -3.161, "HSE06+D3(BJ)": -2.356}, {"member": "monolayer MoTe₂", "note": "Its own record lists a doubt.", "r²SCAN+rVV10": -1.816, "HSE06+D3(BJ)": -1.977}, {"member": "monolayer WSe₂", "note": "Its own record lists a doubt.", "r²SCAN+rVV10": -1.541, "HSE06+D3(BJ)": -1.546}, {"member": "monolayer WS₂", "note": "Its own record lists a doubt, and the adatom is only metastable on the surface. A rearranged structure has an adsorption energy of -2.67 eV in r²SCAN+rVV10.", "r²SCAN+rVV10": -1.86, "HSE06+D3(BJ)": -1.838}, {"member": "monolayer h-BN", "r²SCAN+rVV10": -0.829, "rev-vdW-DF2": -0.927, "PBEsol": -1.124, "HSE06+D3(BJ)": -0.669}]}]}